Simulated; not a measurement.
{"formula": "Cs4ThMo4O16", "space_group": "P2/c", "property": "spin–orbit splittings at the band edges", "method": {"name": "r²SCAN with spin–orbit coupling", "program": "dft", "known_error": "In our tests on 11 semiconductors with no atom heavier than tellurium, r²SCAN's split-off energies were typically 5% under the measured ones (in Carrier and Wei, arXiv:cond-mat/0403409), while its gaps are usually too narrow, and its spin splittings have had only one test against measurement (Sakano et al., arXiv:1205.3005)."}, "notes": ["The bands, and so the gap, were made self-consistent with spin–orbit coupling, with no atom moved.", "The crystal has an inversion, which with time reversal keeps every level twofold, so no band's spins are split.", "Coordinates of k are in the reciprocal axes of the conventional cell.", "The remaining notes are on the crystal's structure and ground state.", "In a wide-gap oxide of Ti, V, Nb, Ta, Mo or W, the gap in r²SCAN is typically 0 to 15% below the measured edge of absorption, by our tests."], "structure": {"cell": {"a": 12.74, "b": 6.637, "c": 11.504, "beta": 90.08}, "sites": [["Cs", "4g", 0.2105, 0.2493, 0.0823], ["Cs", "4g", 0.4491, 0.2361, 0.4172], ["Th", "2e", 0, 0.7553, 0.25], ["Mo", "4g", 0.0976, 0.2558, 0.4195], ["Mo", "4g", 0.3221, 0.2795, 0.7495], ["O", "4g", 0.0144, 0.4556, 0.3724], ["O", "4g", 0.0538, 0.1601, 0.5559], ["O", "4g", 0.098, 0.0591, 0.3144], ["O", "4g", 0.18, 0.319, 0.7502], ["O", "4g", 0.2239, 0.345, 0.4363], ["O", "4g", 0.3567, 0.0694, 0.6651], ["O", "4g", 0.3691, 0.2403, 0.8913], ["O", "4g", 0.3804, 0.4955, 0.69]], "relaxed_in": "r²SCAN", "starting_structure": "a measured one from the Crystallography Open Database"}, "values": {"r²SCAN_gap_without_the_coupling_eV": 4.11, "r²SCAN_gap_with_the_coupling_eV": 4.1, "valence_top_at": "zone-boundary point k = (0.5, 0, 0)", "conduction_bottom_at": "Γ", "valence_spin_splitting_meV": 0, "valence_spin_splitting_coefficient_α_eV_Å": 0, "conduction_spin_splitting_meV": 0, "conduction_spin_splitting_coefficient_α_eV_Å": 0}, "ground_state": {"method": "r²SCAN", "program": "dft", "energy_above_hull_meV_per_atom": 0, "magnetic_order": "none"}, "notes_on_the_results": {"notes": ["Without the coupling, neither edge is a threefold level that lies clear of the other bands, so no split-off energy is given."]}, "run_times": {"this_property": ["r²SCAN+SOC single point with band energies (50 atoms, 12 k-points, with a search for the band edges over many further k-points): 61 s on 16 vCPUs (AMD EPYC)."]}}